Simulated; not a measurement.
{"formula": "ErVO4", "space_group": "I4_1/amd", "property": "the elastic constants, and the bulk, shear and Young's moduli", "method": {"name": "small strains, starting from the crystal as relaxed in BLYP", "program": "our DFT code", "run_in": "BLYP", "as_run": ["Our DFT code strained the relaxed crystal, in BLYP."], "in_general": "The cell is strained slightly along each independent direction, its atoms are relaxed, and the elastic constants are read from the stresses, in the ground state's own method and magnetic order. The moduli are Hill's means for a dense polycrystal at 0 K. They say how a perfect crystal gives at first, and nothing of when it yields or breaks. Our DFT code, VASP or ABINIT gives the forces and stresses, and our own scripts fit the constants to them. Outside our DFT code they also relax the atoms, and they correct VASP's stress for its cutoff.", "caveats": ["Our PAW files hold the 4f electrons of Er in the core, as those of a trivalent ion, so its 4f moments and levels are left out unless a method treats that shell by name."]}, "notes": ["Our DFT code strained the relaxed crystal, in BLYP."], "values": {"bulk_modulus_in_GPa": 126, "shear_modulus_in_GPa": 51, "Young's_modulus_in_GPa": 135}, "structure": {"origin_choice": 2, "cell": {"a": 7.194, "c": 6.339}, "sites": [["Er", "4a", 0, 0.75, 0.125], ["V", "4b", 0, 0.25, 0.375], ["O", "16h", 0, 0.0652, 0.2006]], "relaxed_in": "BLYP", "starting_structure": "a measured one from the Crystallography Open Database"}, "notes_on_the_results": {"notes": ["Elastic constants in GPa (atoms relaxed under strains of about 1%, x along a and y in the plane of a and b): C₁₁ = 227, C₁₂ = 43.9, C₁₃ = 81.5, C₃₃ = 286, C₄₄ = 44.5, C₆₆ = 22.3.", "A polycrystal, by Hill's mean: bulk modulus 126 GPa, shear modulus 51.1 GPa, Young's modulus 135 GPa, Poisson's ratio 0.32."]}, "run_times": {"this_calculation": ["Our DFT code, BLYP relaxation in a fixed cell for the elastic constants, 2 runs (12 atoms, 5×5×5 k-mesh, 6 steps): 7 to 9 s each on 16 vCPUs (AMD EPYC).", "Our DFT code, BLYP relaxation in a fixed cell for the elastic constants, 2 runs (12 atoms, 5×5×5 k-mesh): 10 s (3 steps) and 12 s (4 steps) on 4 vCPUs (AMD EPYC).", "Together these used 5.7 vCPU-minutes."]}}